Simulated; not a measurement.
{"material": "amorphous As₁₁Te₈₉", "nominal_atomic_percent": {"As": 11.0, "Te": 89.0}, "how_its_cells_were_made": "A learned potential (a NEP) cooled 6 melts of about 100 atoms (starting temperature 1200 K) at 0.7 to 2.1 K/ps, under 0.3 GPa, and another, PET-MAD, annealed them. VASP, in r²SCAN+rVV10 without spin, then relaxed each glass's atoms and volume at 0 K. The melts were cooled under a load, which was chosen to bring six trial glasses near their measured densities. So fast a quench leaves more disorder than a real glass has, and the composition may really crystallise or unmix.", "cell": "Number 2 of 6. One cell's values scatter about the glass's.", "atoms_in_the_cell": {"As": 10, "Te": 88}, "structure": {"method": "A learned potential's quench, last relaxed in r²SCAN+rVV10 by our DFT code.", "cubic_cell_side_angstrom": 15.15, "positions_angstrom": {"As": [[3.04, 7.87, 14.3], [9.33, 4.44, 14.44], [10.15, 6.09, 4.44], [11.49, 2.46, 5.96], [3.06, 7.5, 1.64], [5.99, 9.09, 11.12], [12.09, 13.63, 12.66], [13.44, 2.04, 9.49], [1.49, 14.95, 1.84], [5.67, 11.49, 11.77]], "Te": [[11.71, 13.19, 0.09], [0.01, 9.06, 3.55], [13.91, 7.21, 9.74], [12.12, 11.65, 4.35], [14.51, 2.97, 7.27], [2.22, 6.49, 4.73], [14.6, 1.28, 13.49], [0.23, 13.08, 3.06], [13.16, 10.36, 2.12], [2.56, 10.88, 14.57], [6.41, 13.25, 5.66], [10.04, 9.78, 4.75], [6.18, 5.85, 4.4], [5.78, 1.91, 11.29], [9.59, 3.51, 9.75], [11.75, 7.76, 5.64], [4.09, 5.69, 10.18], [2.99, 11.47, 11.79], [9.02, 6.96, 0.02], [10.18, 7.41, 12.04], [0.35, 7.38, 13.9], [3.97, 9.24, 7.26], [7.76, 7.48, 7.92], [12.84, 4.33, 10.7], [3.71, 14.39, 5.04], [1.59, 12.53, 5.62], [0.01, 3.8, 0.45], [4.4, 14.38, 14.19], [12.69, 13.09, 8.17], [1.37, 8.06, 6.85], [9.42, 10.31, 1.09], [12.59, 0.29, 4.75], [4.71, 2.93, 4.2], [8.93, 2.25, 5.25], [3.47, 8.38, 10.93], [4.01, 14.18, 2.21], [2.46, 9.97, 2.48], [8.98, 13.77, 11.1], [0.09, 9.77, 9.53], [8.8, 12.4, 14.51], [14.85, 6.37, 1.66], [5.82, 5.4, 13.26], [6.75, 10.16, 8.64], [6.05, 11.37, 14.39], [5.22, 5.8, 7.28], [11.19, 1.05, 8.39], [8.98, 3.33, 1.7], [10.71, 0.64, 0.95], [2.92, 11.6, 8.25], [0.61, 0.38, 6.82], [7.15, 10.87, 2.63], [11.73, 7.03, 1.02], [9.9, 14.6, 3.55], [1.53, 5.28, 9.1], [3.04, 3.98, 6.25], [15.01, 14.27, 9.18], [6.34, 2.53, 1.35], [0.46, 3.5, 11.11], [5.53, 13.12, 8.54], [1.12, 1.73, 3.59], [11.84, 1.7, 13.31], [9.28, 4.75, 6.58], [8.7, 1.85, 11.79], [14.72, 13.62, 12.68], [9.19, 12.34, 6.83], [7.09, 8.4, 5.28], [11.96, 4.59, 14.61], [7.27, 13.66, 2.73], [14.93, 10.12, 14.1], [6.02, 8.1, 14.03], [11.96, 9.27, 13.9], [8.15, 5.81, 10.77], [8.19, 14.44, 8.47], [13.53, 1.5, 2.41], [2.52, 3.54, 1.82], [5.68, 7.37, 1.76], [14.0, 10.71, 7.24], [3.16, 5.11, 14.16], [9.28, 11.01, 10.66], [2.76, 1.42, 13.61], [14.48, 5.27, 4.37], [3.77, 1.47, 7.82], [12.03, 11.11, 11.59], [11.89, 4.26, 3.59], [11.33, 8.24, 9.62], [6.28, 2.36, 8.58], [6.82, 0.59, 14.44], [2.9, 1.41, 10.75]]}}, "density": {"method": "The volume that VASP's r²SCAN+rVV10 gave after the learned potential's quench.", "known_error": "It was about 4% under the measured density in 32 chalcogenide glasses and films.", "g_per_cm3": 5.72}, "thermal_conductivity": {"method": "Calculated by the harmonic theory of Allen and Feldman, in r²SCAN+rVV10 without spin, by our plane-wave PAW DFT code. That relaxed the cell's atoms again at its volume, to 0.003 eV/Å, and found its force constants by perturbation theory, at 300 eV and Γ. They were interpolated to 4×4×4 wavevectors. The long-ranged forces of the Born charges are left out in this cell, where the filled and empty levels at that k-point, which may be a defect's, lie within 0.5 eV, and the levels there are smeared by 0.05 eV. A mode's diffusivity sums its couplings to the others by the heat flux, and we gave that sum's delta function a Gaussian's standard deviation of 0.27 meV, which is four spacings of the lower half of the modes. The modes have Bose–Einstein statistics, and the structure is frozen at every temperature. Anharmonicity, the long free paths of sound waves, any electrons' heat and a film's interfaces are left out.", "known_error": "It usually reads low, and it failed its check on changes. For about 35 chalcogenide glasses and films at room temperature, it gave a median of about 0.75 of the measured value, and 0.6 to 1.15 for eight in ten. Most bulk selenides read about 0.7, as did Ge₂Sb₂Te₅, the best-measured film, while one laboratory's films and two Te-rich glasses mostly read high. It followed the changes among bulk Ge–Ga–Se glasses, but among like tellurides it did worse than assuming none. Other temperatures are unchecked, and many such glasses soften or crystallise below 600 K.", "cautions": ["Some of these results are doubtful; see the notes after them."], "at_300_k_w_per_m_k": 0.155, "along_x_y_and_z_at_300_k_w_per_m_k": [0.164, 0.151, 0.15], "by_temperature_w_per_m_k": {"100 K": 0.147, "150 K": 0.152, "200 K": 0.154, "250 K": 0.155, "300 K": 0.155, "400 K": 0.156, "500 K": 0.156, "600 K": 0.156}, "notes_on_the_results": {"cautions": ["In this cell, some interpolated modes away from Γ are imaginary, and are left out."]}}, "notes_on_the_results": {"remarks": ["1 of the 6 melts showed Bragg peaks at first, and ended amorphous only when cooled again, faster."]}, "run_times": ["r²SCAN+rVV10 relaxation, perturbation theory and Allen–Feldman sums in our DFT code (98 atoms): 3,016 s on 16 vCPUs (AMD EPYC)."]}